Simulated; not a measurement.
{"property": "binding of a point defect to a dislocation", "host": "ZnSe", "host_structure": "zinc-blende", "dislocation": "30° Shockley partial", "burgers_vector": "1/6⟨112⟩, 2.31 Å long", "line": "⟨110⟩", "glide_plane": "{111}", "core": "Zn core", "form": "glide set, unreconstructed", "defect": "Li in place of Zn", "series": ["Substitutes for Zn, and its vacancy, at the 30° Shockley partial (Zn core) in ZnSe, by defect", "Li in place of Zn at the dislocations of ZnSe, by dislocation"], "definition": "The defect's energy in the perfect crystal less that at its best place found at the core, each over the same cell without it, so that a positive value means attraction. The defect is defined by the atoms added and removed, and may take any shape. The main value has the Fermi level at the middle of each method's own gap, and on each side the charge that HSE06 makes stable there, among those found. The cores' own bands keep their filling.", "cell": "A periodic cell of 576 atoms, 16.0 Å long along the line, has two straight dislocations of opposite sign, joined by a ribbon of intrinsic stacking fault. Each lies 19 Å from the nearest other, and the cell was strained to cancel its mean stress, except along the line. The two cores are chemically unlike, and can carry opposite charges, which shifts each one's electrostatic potential. One dislocation takes the defect.", "method": "Plane-wave PAW DFT in our DFT code, at 0 K, with no vibrations or spin–orbit coupling. Every run has a cutoff of 330 eV (the middle of its fade, and below the program's default for many elements), with our DFT code's larger frozen core for Se, and Gaussian smearing of 0.01 eV. r²SCAN relaxed the structures, at its own lattice. The values in HSE06 and a dielectric-dependent r²SCAN hybrid (15.6% exact exchange, which is 1/ε∞ in r²SCAN) are single points on those. Each supercell's energy follows our DFT code's search for lower electronic states, magnetic ones included. The reference is a perfect supercell of 576 atoms with the same length along the line. Forces are under 0.02 eV/Å, at the k-point (¼, ¼, ¼). Charged cells have Kumagai and Oba's correction, with r²SCAN's static permittivity (a mean of 9.5), and the two cells are aligned by the potential at the atoms farthest from the cores. A charge counts only where our own test finds its carriers bound to the defect, and not spread through the cell or along a core. A carrier that only a hybrid's own relaxation would trap is missed.", "search": "At the core the learned potential PET-MAD made 56 relaxations, from unlike sites and from random leaps. At each charge of the main search another learned potential relaxed 34 starts. DFT relaxed 11 structures: the lowest of those and some sites picked for their strain or bonding, and at other charges its own lowest. The perfect crystal was searched likewise, with 4 in DFT.", "known_errors": "This kind of calculation missed its small check against measurements. In Si, r²SCAN binds neutral O 44% and neutral B 90% more strongly than measured, and neutral Au 53% more weakly, though measurements average over sites. A weaker check of sites, mostly against images of nitride alloys, passed with 9 of 10: in eight cases in GaN, AlN and diamond (four from one experiment) r²SCAN puts the solute on the observed side of the core, as its size alone would, and in GaN it picks the dislocation that gathers more Al, but not the one that gathers more Mg. Binding energies in other hosts, and the charge levels, are unchecked. In 15 repeats, a cell with 1.8 times the atoms changed r²SCAN's binding by 0.025 eV (3%) on average, and by up to 0.08 eV (20%) for a charged dopant in GaAs. In 5, a longer line changed it by 0.016 eV (1%) on average. In 29 random cases, two searches from different seeds, one twice as wide and neither with exchanges of atoms, gave main values within 0.05 eV in 25. For a vacancy and an interstitial in SiC they differed by 0.6 and 0.7 eV (19 and 66%). In 6 cases the energy at some charge differed by over 0.1 eV, so the other charges and the levels are less sure. On 67 bindings in 14 semiconductors, r²SCAN in VASP differed by 0.024 eV (2%) on average, and at most by 0.18 eV (43%), for Cu in InP. That leaves out five in which VASP ended in another spin state, and those in which it gave no value. In 58 tests of r²SCAN, PBEsol and RPBE on small cells, these settings gave forces within 0.5% of those at 600 eV with the default cores.", "doubts": ["A charged defect's binding here includes the electrostatic potential of a charged line, which depends on the distance to the other core, and in a real crystal on its screening."], "charge": {"at_the_core": -1, "in_the_perfect_crystal": -1}, "binding_energy_eV": {"r²SCAN": 0.72, "HSE06": 0.77, "dielectric-dependent r²SCAN hybrid": 0.77}, "agreement": "All find attraction. They span 0.05 eV, or 7% of their mean size.", "by_charge": {"+1": {"r²SCAN at the core": "leaves holes in a band", "r²SCAN in the perfect crystal": "leaves holes in a band"}, "0": {"r²SCAN at the core": "leaves holes in a band", "r²SCAN in the perfect crystal": "leaves holes in a band"}, "−1": {"r²SCAN at the core": "3 Se at 2.38–2.39 Å, 0.0 μB", "r²SCAN in the perfect crystal": "4 Se at 2.47 Å, 0.0 μB", "binding_eV": {"r²SCAN": 0.72, "HSE06": 0.77}}}, "charge_levels": {"about": "Transitions between the charges that count, in eV above the perfect crystal's valence edge, so with no shallow, hydrogen-like ones. HSE06 has only the charges that r²SCAN makes stable, or nearly so, in or near its gap, at the core or in the crystal. The core's are given only within the window in which the clean core stays neutral, as judged by the clean array's bands and by opening or forming a bond to trap two carriers, with like trials of one.", "r²SCAN": {"crystal's_gap": 1.88, "in_the_perfect_crystal": "none found", "window": [0.57, 1.56], "at_the_core": "none found", "binding_eV_with_the_Fermi_level_at_the_window's_ends": [0.72, 0.72]}, "HSE06": {"crystal's_gap": 2.42, "in_the_perfect_crystal": "none found", "window": [0.62, 2.0], "at_the_core": "none found", "binding_eV_with_the_Fermi_level_at_the_window's_ends": [0.77, 0.77]}}, "by_place": {"about": "r²SCAN's binding at each unlike place that it relaxed, with the charge −1 there and in the perfect crystal.", "columns": ["x from the core's middle (Å)", "y", "the clean site's volume (% over the crystal's)", "nearest atoms", "binding (eV)"], "rows": [[0.0, 0.1, 14.5, "3 Se at 2.38–2.39 Å", 0.72], [3.2, -0.1, -1.0, "4 Se at 2.46–2.59 Å", 0.56], [-3.2, -0.1, -1.0, "4 Se at 2.45–2.57 Å", 0.54], [-1.8, -3.4, 3.2, "4 Se at 2.47–2.54 Å", 0.5], [-1.1, 3.3, -2.3, "4 Se at 2.43–2.48 Å", 0.38], [-9.8, -9.9, 0.0, "4 Se at 2.47–2.48 Å", 0.01, "between the dislocations"]]}, "structures_in_r²SCAN": {"about": "Of the main states. Atoms are given in Å from the guest, with z along the line, and at the core y normal to {111}. The crystal's nearest neighbours are 2.45 Å apart. A Löwdin charge depends on its basis, and suits only a comparison of the two places.", "clean_core": {"period_ang": 4.01, "in_8.01_ang_of_line": {"rings_of_3_4_5_or_7_atoms": {}, "atoms_without_their_four_usual_neighbours": {"Zn bonded to 3 Se": 2}}, "shortest_and_longest_bonds_ang": {"Zn–Se": [2.36, 2.52]}, "least_and_greatest_bond_angle_deg": [94, 125]}, "at_the_core": {"ang_from_the_core's_middle": 0.1, "side": "level with its middle", "clean_site's_Voronoi_volume_percent_over_the_crystal's": 14.5, "clean_site's_neighbours": {"Se": 3}, "electron's_potential_energy_at_the_clean_site_over_the_far_atoms'_eV": -0.92, "nearest_atoms": "3 Se at 2.38–2.39 Å", "ang_off_its_site": 0.06, "host_atoms_that_moved_over_0.3_bonds": 0, "Lowdin_charge_e": 0.61, "moment_added_to_the_cell_muB": 0.0, "charge_correction_eV": 0.07, "atoms": ["Li 0.00 0.00 0.00", "Se -2.05 -1.03 0.63", "Se 2.06 -1.06 -0.56", "Se 0.01 2.38 0.09", "Zn -3.22 -0.19 -1.36", "Zn 3.22 -0.20 1.43", "Zn -1.17 3.20 -1.83", "Zn 2.27 3.16 -0.16", "Zn 0.02 0.04 -3.93", "Zn -1.16 3.20 2.04", "Zn -1.82 -3.46 0.82", "Zn -0.02 0.04 4.00", "Zn 1.85 -3.48 -0.79", "Se -2.03 -1.03 -3.40", "Zn 3.28 -0.19 -2.46", "Zn -3.28 -0.19 2.52", "Se 2.02 -1.04 3.47", "Se -3.40 2.25 -1.69", "Se -0.53 -4.24 -1.11"]}, "in_the_perfect_crystal": {"nearest_atoms": "4 Se at 2.47 Å", "ang_off_its_site": 0.0, "host_atoms_that_moved_over_0.3_bonds": 0, "Lowdin_charge_e": 0.61, "moment_added_to_the_cell_muB": 0.0, "charge_correction_eV": 0.08, "atoms": ["Li 0.00 0.00 0.00", "Se 1.17 -0.83 -2.01", "Se 0.00 2.47 0.00", "Se -2.33 -0.83 0.00", "Se 1.17 -0.83 2.02", "Zn 0.04 -0.03 -3.98", "Zn 0.04 -0.03 3.98", "Zn -3.46 -0.03 -1.97", "Zn -1.13 3.27 -1.97", "Zn -3.46 -0.03 1.97", "Zn -1.13 3.27 1.97", "Zn 2.27 3.27 0.00", "Zn -2.33 -3.24 0.00", "Zn 3.44 -0.03 -2.02", "Zn 3.44 -0.03 2.02", "Zn 1.17 -3.24 -2.02", "Zn 1.17 -3.24 2.02"]}}, "run_times": ["r²SCAN relaxation of the host alone in the dipole's cell, with a search for lower electronic states, in our DFT code (576 atoms): 45 s on one H100.", "a search of a defect's sites and shapes, with the learned potential PET-MAD, 2 runs (576 atoms): 193 to 244 s each on 16 vCPUs (AMD EPYC).", "r²SCAN relaxation of the defect in the dipole's cell, with a search for lower electronic states, in our DFT code, 11 runs (576 atoms): 44 to 240 s each on one H100.", "relaxations with a learned potential, and not DFT, 6 runs (576 atoms): 3 to 9 s each on one shared H100.", "HSE06 single point of the defect in the dipole's cell, with a search for lower electronic states, in our DFT code, 2 runs (576 atoms): 102 to 103 s each on one H100.", "HSE06 single point of the host alone in the dipole's cell, with a search for lower electronic states, in our DFT code (576 atoms): 102 s on one H100.", "r²SCAN relaxation of carriers that the clean core traps, in the dipole's cell, with a search for lower electronic states, in our DFT code, 6 runs (576 atoms): 46 to 294 s each on one H100.", "r²SCAN relaxation of the host after the guest has left, in the dipole's cell, with a search for lower electronic states, in our DFT code (576 atoms): 59 s on one H100.", "HSE06 single point of carriers that the clean core traps, in the dipole's cell, with a search for lower electronic states, in our DFT code (576 atoms): 100 s on one H100.", "dielectric-dependent r²SCAN hybrid single point of the defect in the dipole's cell, with a search for lower electronic states, in our DFT code (576 atoms): 134 s on one H100.", "dielectric-dependent r²SCAN hybrid single point of the host alone in the dipole's cell, with a search for lower electronic states, in our DFT code (576 atoms): 134 s on one H100.", "r²SCAN relaxation of the host alone in the perfect supercell, with a search for lower electronic states, in our DFT code (576 atoms): 46 s on one H100.", "r²SCAN relaxation of the defect in the perfect supercell, with a search for lower electronic states, in our DFT code, 4 runs (576 atoms): 44 to 94 s each on one H100.", "HSE06 single point of the defect in the perfect supercell, with a search for lower electronic states, in our DFT code (576 atoms): 99 s on one H100.", "HSE06 single point of the host alone in the perfect supercell, with a search for lower electronic states, in our DFT code (576 atoms): 96 s on one H100.", "dielectric-dependent r²SCAN hybrid single point of the defect in the perfect supercell, with a search for lower electronic states, in our DFT code (576 atoms): 134 s on one H100.", "dielectric-dependent r²SCAN hybrid single point of the host alone in the perfect supercell, with a search for lower electronic states, in our DFT code (576 atoms): 143 s on one H100."]}